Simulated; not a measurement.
{"formula": "RbLaGeSe4", "space_group": "P2_1", "property": "refractive index and optical absorption", "method": {"name": "r²SCAN+rVV10 by independent particles, moved to HSE06's gap, without excitons, local fields, phonons or spin–orbit coupling", "program": "dft", "known_error": "In our tests on 54 crystals with direct gaps over 1.2 eV, it missed the refractive index measured below the gap by 3% on average, while Abbe numbers were about a quarter too high, and absorption near the edge was often only half the measured."}, "notes": ["r²SCAN+rVV10 misplaces the f levels of La, so the transitions from or to them are unreliable.", "The onsets share the error of HSE06's gap. In our tests on 150 semiconductors to which it gave 1 to 4 eV, HSE06 missed the measured gap by 0.3 eV on average, and was up to about 1 eV too narrow in ionic ones.", "Coordinates of k are in the reciprocal axes of the conventional cell.", "The remaining notes are on the crystal's structure and ground state.", "The gap in r²SCAN+rVV10 is typically 20 to 30% too narrow, by our tests."], "caution": "Some of these results are doubtful; see the notes after them.", "values": {"refractive_index_at_long_wavelengths": 2.36, "electronic_permittivity": 5.56, "refractive_index_at_589_nm": 2.52, "refractive_index_at_589_nm_by_polarisation": {"nearly perpendicular to the ab plane": 2.42, "at 7° from a": 2.57, "along b": 2.58}, "birefringence_at_long_wavelengths": 0.109, "birefringence_at_589_nm": 0.159, "abbe_number": null, "onset_of_direct_absorption_at_1_per_μm_eV": 2.76, "onset_above_band_gap_eV": 0.23, "onset_of_direct_absorption_at_10_per_μm_eV": 3.43, "direct_absorption_at_589_nm_per_μm": 0, "efficiency_of_an_ideal_solar_cell_0.5_μm_thick_by_direct_absorption_percent": 7.5}, "structure": {"cell": {"a": 6.879, "b": 7.067, "c": 9.292, "beta": 108.65}, "sites": [["Rb", "2a", 0.2411, 0, 0.4371], ["La", "2a", 0.2663, 0.9863, 0.9466], ["Ge", "2a", 0.2898, 0.5163, 0.1821], ["Se", "2a", 0.0846, 0.5625, 0.9271], ["Se", "2a", 0.095, 0.5151, 0.3456], ["Se", "2a", 0.4655, 0.2618, 0.772], ["Se", "2a", 0.4953, 0.2433, 0.2154]], "relaxed_in": "r²SCAN+rVV10", "starting_structure": "a calculated one from the Open Quantum Materials Database"}, "ground_state": {"method": "r²SCAN+rVV10", "program": "dft", "energy_above_hull_meV_per_atom": 0, "magnetic_order": "none"}, "notes_on_the_results": {"notes": ["Every transition is moved up by 0.53 eV, which makes the least direct gap 2.63 eV, as in HSE06. The band gap in HSE06 is 2.53 eV, and without phonons nothing is absorbed between the two.", "The transition across r²SCAN+rVV10's least direct gap, at a point near k = (0.07, 0, −0.25), is weak: its Kane energy 2|p|²/m is 0.14 eV, as a mean over polarisations. The first transition at that point whose mean Kane energy is 1 eV or more lies 0.37 eV higher.", "Some polarisation reaches 1 per μm at 2.73 eV, and at 3.04 eV all of them do, a spread of 0.31 eV. The first polarisation lies along b and the last at 29° from c, 90° apart.", "Up to 10 eV, the mean ε₂, smoothed by 0.1 eV, has a peak of 10 at 6.4 eV.", "The mean index rises by 0.1686 from 656 to 486 nm, for an Abbe number of 9.0, which doesn't count, since the crystal absorbs at or near those wavelengths.", "Sunlight (AM1.5G) offers 5.9 mA/cm² above the band gap of 2.53 eV, of which a film 500 nm thick on a mirror, with no reflection at its front, absorbs 3.7 by direct transitions. With only the radiative loss of a perfect absorber with that gap, a film's efficiency would be 7.5%.", "Spin–orbit coupling, which is left out, narrows the band gap by 0.06 eV, and may move the onsets by as much."]}, "run_times": {"this_property": ["HSE06 single point with band energies (14 atoms, 24 k-points, bands at 3 k-points): 59 s on 16 vCPUs (Intel Xeon).", "r²SCAN+rVV10 single point with independent-particle optics (14 atoms, 48 k-points, 24-point k-mesh for the optics, 197 bands, k·p interpolation between the k-points): 3.2 min on 4 vCPUs (Intel Xeon).", "r²SCAN+rVV10 single point with independent-particle optics (14 atoms, 48 k-points, 1 k-point for the optics, 51 empty bands): 2.0 min on 4 vCPUs (Intel Xeon).", "Together these used 37 vCPU-minutes."]}}